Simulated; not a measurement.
{"formula": "CaAu4InGa2", "space_group": "R-3m", "property": "optical response and colour of a metal", "method": {"name": "r²SCAN", "program": "dft", "known_error": "In our tests on 21 metals, its reflectance near 633 nm missed the measured one by 4 percentage points in the median, but by 19 to 28 in copper, TiN and AuAl₂, and in an earlier test by 38 in VN."}, "notes": ["The spectrum is that of independent particles, without local fields or spin–orbit coupling. The free electrons' damping isn't calculated, but taken as 0.1 eV. The transitions between bands are smeared by 0.1 eV, and their lifetimes, which would smooth peaks and dips, are left out.", "A reflectance is a flat surface's at normal incidence, and the colour is that of its mirror reflection in daylight. They and ε are means over polarisations. The film is free-standing and has that mean ε, and the sunlight is AM1.5G. The sphere is far smaller than the wavelength, and a value for a range is a mean over photon energy. The dip is the lowest clear local minimum from 390 to 750 nm, and its place is only rough.", "r²SCAN puts the filled d bands of Au too high, so any transitions from them begin too low, in a true metal by some tenths of an eV.", "The lowest plasmon is taken as the first energy at which ε₁ rises through zero with an ε₂ under 2, or under 5 if that zero is sharp. The strongest peak of energy loss can lie far higher. Over 8 eV ε₁ often grazes zero, so the plasmon can be many eV wide, and another zero could have counted. Its energy hasn't been tested against measurement."], "values": {"unscreened_plasma_energy_of_free_electrons_eV": 5.95, "least_unscreened_plasma_energy_over_polarisations_eV": 3.78, "polarisation_of_plasmon_and_onset": "across c", "lowest_plasmon_eV": 11.99, "interband_onset_eV": null, "reflectance_percent": {"450 nm": 72, "550 nm": 74, "633 nm": 74, "650 nm": 74}, "permittivity_at_633_nm": {"ε1": -18, "ε2": 22}, "dip_in_reflectance": {"wavelength_nm": 480, "reflectance_percent": 70}, "interband_ε2": {"0.5 eV": 72, "0.75 eV": 50, "1 eV": 53, "1.25 eV": 37, "1.5 eV": 32, "2 eV": 20, "3 eV": 7.7, "5 eV": 4.0}, "plasmonic_quality_−ε1/ε2_at_633_nm": 0.81, "colour_CIELAB": {"L*": 89, "a*": 1, "b*": 1, "C*": 1}, "sunlight_absorbed_by_an_opaque_piece_percent": 26, "daylight_through_a_10_nm_film_percent": 22, "width_of_hyperbolic_range_eV": 0.0, "absorption_of_a_small_sphere_in_water_um2_per_um3": {"400 to 700 nm": 12, "700 to 1350 nm": 2.8}, "mean_interband_ε2_from_800_to_2500_nm": 47}, "structure": {"cell": {"a": 4.357, "c": 29.954}, "sites": [["Ca", "3a", 0, 0, 0], ["Au", "6c", 0, 0, 0.1192], ["Au", "6c", 0, 0, 0.3961], ["In", "3b", 0, 0, 0.5], ["Ga", "6c", 0, 0, 0.2554]], "relaxed_in": "r²SCAN", "starting_structure": "a calculated one from the Alexandria database"}, "ground_state": {"method": "r²SCAN", "program": "dft", "energy_above_hull_meV_per_atom": 94, "magnetic_order": "none"}, "notes_on_the_results": {"notes": ["The free electrons' plasma energy is 5.95 eV (6.8 across c and 3.8 along c). The plasmon is given for light polarised across c, where the crystal conducts best. With the transitions between bands, the lowest plasmon lies at 11.99 eV, where that polarisation's ε₁ rises through zero and ε₂, with the free electrons' part, is 1.2.", "Up to 8 eV, the mean ε₂ of the transitions between bands has a local peak of 4.4 at 5.9 eV. For light polarised across c, the ε₂ of the transitions between bands is already over 1 at 0.3 eV, the lowest energy that is looked at, so no onset is given. A clear window, in which it stays under 1 just above the plasmon, is looked for only where the plasmon lies under 5 eV.", "At 633 nm, by axis, ε is −25 + 18i across c and −2.3 + 29i along c. Depending on the polarisation, it reflects 81% across c and 61% along c, a contrast of 20 points.", "Between 0.5 and 5 eV, a small sphere of it in water absorbs with its most prominent peak at 4.01 eV, where its cross-section for each volume is 126 μm² per μm³ and ε is −3.5 + 3.3i. The sphere's plasmon needs ε₁ near −3.5 and a small ε₂.", "From 0.74 eV to 1.79 eV, ε₁ is negative for one polarisation and positive for another, and that is the widest of several such stretches. But to count as hyperbolic it has to be larger in size than ε₂ in both, and no such range is 0.05 eV wide. Within that stretch it comes nearest at 1.16 eV, where ε is −44 + 43i across c and 13 + 32i along c."]}, "run_times": {"this_property": ["r²SCAN single point with independent-particle optics (8 atoms, 432 k-points, 117 bands, k·p interpolation between the k-points): 93 s on 4 vCPUs (Intel Xeon)."]}}